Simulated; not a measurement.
{"formula": "Ba2ZnGe2O7", "space_group": "P-42_1m", "property": "second-order optical susceptibility", "method": {"name": "r²SCAN perturbation theory to third order, for the electrons at low frequency with the ions held", "program": "The DFT code, with our own scripts for the figures over directions", "known_error": "In our tests on 17 crystals with gaps over 1.5 eV in r²SCAN, a main entry was typically 15% from the one measured with infrared light and at worst 3 times it, in NaNO₂, and small entries were far rougher."}, "notes": ["The response has local fields but no excitons, and keeps r²SCAN's own gap, which is about 3.8 eV on its k-mesh, though a mesh can miss the band edges.", "d is half of χ⁽²⁾, in Voigt's notation with x, y and z along a, b and c. Symmetry, and Kleinman's at low frequency, gives the entries that aren't listed, and all change sign in the inverted crystal.", "A powder's d is Kurtz and Perry's root mean square over orientations, which ignores phase matching. The largest d is a size, without its sign.", "Miller's ratio is the powder's d over the cube of the mean linear susceptibility.", "r²SCAN can make the gap of an oxide of Zn far too narrow and the electrons' response too large, as in our tests it made ZnO's d₃₃ three times what Zu et al. (arXiv:2304.14532) measured.", "The remaining notes are on the crystal's structure and ground state.", "The gap in r²SCAN is typically 20 to 30% too narrow, by our tests."], "structure": {"cell": {"a": 8.364, "c": 5.574}, "sites": [["Ba", "4e", 0.1652, 0.6652, 0.4924], ["Zn", "2a", 0, 0, 0], ["Ge", "4e", 0.3587, 0.8587, 0.0387], ["O", "2c", 0, 0.5, 0.8421], ["O", "4e", 0.3614, 0.8614, 0.7295], ["O", "8f", 0.0798, 0.183, 0.8134]], "relaxed_in": "r²SCAN", "starting_structure": "a calculated one from the Materials Project"}, "values": {"powder_d_pm_per_V": 0.07, "largest_d_with_pump_and_harmonic_polarised_alike_pm_per_V": 0.09, "light_polarised_for_that_d": "at θ = 55° from z and φ = 45° from x", "d_pm_per_V": {"d14": -0.08}, "refractive_indices_for_light_polarised": {"across c": 1.768, "along c": 1.777}, "miller_ratio_pm_per_V": 0.007}, "measured": ["Measured: refractive index 1.752 (at 589 nm, middle principal value).", "Measured: refractive index 1.764 (at 589 nm, greatest principal value)."], "ground_state": {"method": "r²SCAN", "program": "dft", "energy_above_hull_meV_per_atom": 0, "magnetic_order": "none"}, "run_times": {"this_property": ["r²SCAN DFPT Raman tensors and χ⁽²⁾ with their ground state (24 atoms, 12 k-points, 36-point k-mesh for the density and further k-points of its own for the field's response): 2.4 min on 16 vCPUs (AMD EPYC)."]}}